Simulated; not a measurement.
{"formula": "KLuSe2", "space_group": "R-3m", "property": "effective masses", "method": {"name": "r²SCAN+rVV10 without spin–orbit coupling or phonons, as the bare bands' conductivity masses, averaged over each edge's carriers at 300 K", "program": "The DFT code and BoltzTraP2 26.3.1", "known_error": "In our tests against HSE06 with spin–orbit coupling, r²SCAN's mean masses were 8% off for the electrons of 12 semiconductors and 13% off for the holes of nine, which were mostly too light."}, "notes": ["A carrier's mass is the harmonic mean over directions.", "The distance to the next band is the least at one k-point, among the states within 0.1 eV of the edge.", "Spin–orbit coupling splits a degenerate valence top, and can make the holes' density-of-states mass lighter.", "Coordinates of k are in the reciprocal axes of the conventional cell.", "The remaining notes are on the crystal's structure and ground state.", "The gap in r²SCAN+rVV10 is typically 20 to 30% too narrow, by our tests."], "structure": {"cell": {"a": 4.091, "c": 22.634}, "sites": [["K", "3a", 0, 0, 0], ["Lu", "3b", 0, 0, 0.5], ["Se", "6c", 0, 0, 0.2347]], "relaxed_in": "r²SCAN+rVV10", "starting_structure": "a calculated one, made by putting other elements into a structure from the Materials Project or the Crystallography Open Database and relaxing it with the learned potential PET-OMat"}, "values": {"electron_mass_mₑ": 0.49, "electron_masses_by_direction_mₑ": {"in the ab plane": 0.43, "along c": 0.71}, "electron_density_of_states_mass_mₑ": 1.3, "effective_density_of_conduction_states_at_300_K_per_cm3": 3.9e+19, "conduction_bottom_at": "zone-boundary point k = (0, 0.5, 1)", "distance_to_the_next_conduction_band_eV": 2.38, "hole_mass_mₑ": 0.65, "hole_masses_by_direction_mₑ": {"in the ab plane": 0.46, "along c": 3.1}, "hole_density_of_states_mass_mₑ": 1.3, "effective_density_of_valence_states_at_300_K_per_cm3": 3.8e+19, "valence_top_at": "Γ", "distance_to_the_next_valence_band_eV": 0.0}, "ground_state": {"method": "r²SCAN+rVV10", "program": "dft", "energy_above_hull_meV_per_atom": 0, "magnetic_order": "none"}, "notes_on_the_results": {"notes": ["Two bands meet at the valence top, to within 5 meV."]}, "run_times": {"this_property": ["r²SCAN+rVV10 single point with band energies, 6 runs (4 atoms, 100 k-points): from 4 s (bands at 58 k-points) to 17 s (bands at 221 k-points) on 4 vCPUs (AMD EPYC), summing to 60 s.", "BoltzTraP2, band interpolation and Boltzmann transport (4 atoms, 4 bands, 671 irreducible k-points): 38 s on 4 vCPUs (Intel Xeon).", "Together these used 6.5 vCPU-minutes."]}}